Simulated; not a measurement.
{"formula": "AgZnPdF6", "space_group": "C2/c", "property": "relaxed structure and formation energy", "method": {"name": "r²SCAN", "program": "dft", "known_error": "On oxides and halides in our tests, it missed measured formation enthalpies by 0.07 eV per atom and volumes by 1% on average. Its competing phases and elements may have used any of our builds. Put on one zero, their energies agreed within 0.13 meV per atom in nine of ten, but about one magnetic run in fifty ended in another state."}, "notes": ["A learned potential took the relaxation's first steps, and DFT finished it. No distortion of lower symmetry was looked for, except any that an order of spins or orbitals brings, so the crystal may be unstable against one.", "The hull is built from a list of measured and predicted phases of these elements, in the same method. Most of those were relaxed by a learned potential and then loosely by DFT, which in a few left the potential's cell as it was.", "In our tests the cohesive energies of 22 transition metals missed by 0.4 eV per atom on average, and a compound carries its elements' errors in proportion.", "A label such as F1 counts that element's sites, in the structure's order.", "Our list of phases has no other structure of this formula, so none was compared.", "Its gap is called direct or indirect in the zone of the magnetic cell, which is twice as large as the crystal's primitive cell and folds its bands.", "r²SCAN can choose the wrong magnetic order, or give one to a crystal that really has none."], "caution": "Some of these results are doubtful; see the notes after them.", "values": {"formation_energy_eV_per_atom": -1.764, "energy_above_hull_meV_per_atom": 53, "cohesive_energy_eV_per_atom": 3.29, "band_gap_eV": 0.48, "gap_is_direct": false, "least_direct_gap_eV": 0.52, "density_g_per_cm3": 5.16, "volume_Å3_per_atom": 14.07, "magnetic_order": "antiferromagnetic", "kind_of_order_is_decided_in_this_method": false, "net_moment_μB_per_formula_unit": 0.0, "dimensions_of_bonding": 3, "is_polar": false, "nearest_neighbours_Å": {"Zn–F": 1.97, "Pd–F": 1.98, "Ag–F": 2.32}, "neighbours": {"Ag": "6 F (2 at 2.32, 2 at 2.43 and 2 at 2.46 Å) [AgF₆ octahedron]", "Zn": "6 F (2 at 1.97, 2 at 2.07 and 2 at 2.09 Å) [ZnF₆ octahedron, angles 78 to 96°]", "Pd": "6 F (2 at 1.98, 2 at 1.99 and 2 at 2.19 Å)", "F1": "1 Pd at 1.98 Å, 1 Zn at 2.07 Å (Pd–F–Zn 100°) and 1 Ag at 2.46 Å", "F2": "1 Zn at 1.97 Å, 1 Pd at 2.19 Å and 1 Ag at 2.32 Å", "F3": "1 Pd at 1.99 Å, 1 Zn at 2.09 Å (Pd–F–Zn 100°) and 1 Ag at 2.43 Å"}, "shortest_distances_of_other_pairs_Å": {"Zn–Pd": 3.1, "Ag–Zn": 3.9, "Ag–Pd": 3.99}, "lowest_mixture_of_other_formulas": [{"formula": "Ag2PdF6", "space_group": "P4_2/mnm", "share_of_atoms": 0.5, "formation_energy_eV_per_atom": -1.435, "structure_is_from": "OQMD"}, {"formula": "ZnF2", "space_group": "P4_2/mnm", "share_of_atoms": 0.333, "formation_energy_eV_per_atom": -2.591, "structure_is_from": "the Materials Project"}, {"formula": "PdF2", "space_group": "Pa-3", "share_of_atoms": 0.167, "formation_energy_eV_per_atom": -1.412, "structure_is_from": "the Materials Project"}], "energy_above_that_mixture_meV_per_atom": 53}, "structure": {"cell": {"a": 5.498, "b": 9.176, "c": 10.044, "beta": 90.02}, "sites": [["Ag", "4a", 0, 0, 0], ["Zn", "4e", 0, 0.3248, 0.25], ["Pd", "4e", 0, 0.6627, 0.25], ["F", "8f", 0.1415, 0.4999, 0.6459], ["F", "8f", 0.1628, 0.1802, 0.1351], ["F", "8f", 0.1712, 0.1839, 0.646]], "relaxed_in": "r²SCAN", "before_relaxation": {"source": "a calculated one from the Alexandria database", "space_group": "P-31c", "cell": {"a": 5.482, "c": 10.082}, "sites": [["Ag", "2b", 0, 0, 0], ["Zn", "2c", "1/3", "2/3", 0.25], ["Pd", "2d", "2/3", "1/3", 0.25], ["F", "12i", 0.0013, 0.3549, 0.141]]}}, "notes_on_the_results": {"notes": ["The crystal's relaxation began in space group P-31c with 18 atoms in the primitive cell, and didn't keep that symmetry.", "Through its 6 F, Ag shares corners with 6 Zn and 6 Pd. Through its 6 F, Zn shares edges with 3 Pd, and corners with 6 Ag. Through its 6 F, Pd shares edges with 3 Zn, and corners with 6 Ag.", "The formation energy is relative to fcc Ag, hcp Zn, fcc Pd (ferromagnetic in r²SCAN, unlike the real metal; the moments lower that metal by about 10 meV per Pd atom) and F₂ molecules.", "The PdF₂ in the mixture lies 2 meV per atom below its usual form, which is in space group P4_2/mnm (COD 2310524).", "The magnetic order is undecided, since the states that were compared may fill their orbitals differently.", "Against the structure on which the magnetic orders were first compared, the lowest one's relaxation strains the crystal by up to 2.4% and shifts atoms by up to 0.12 Å.", "Without a U, the gap in r²SCAN of a compound with moments on an open d shell can be several times too narrow."]}, "run_times": {"relaxation_and_ground_state": ["The learned potential PET-MAD, first guess at the structure, which DFT may not use (18 atoms): 15 s on 4 vCPUs (Intel Xeon).", "r²SCAN single point, 3 runs (18 atoms): from 14 s (75 k-points, spin-polarised, light settings) to 18 s (48 k-points, spin-polarised) on 4 vCPUs (AMD EPYC), summing to 47 s.", "r²SCAN single point, 17 runs (spin-polarised): from 7 s (18 atoms, 144 k-points, light settings) to 61 s (36 atoms, 250 k-points) on 16 vCPUs (AMD EPYC), summing to 6.4 min.", "r²SCAN relaxation, 5 runs (spin-polarised): from 19 s (18 atoms, 196 k-points, 6 steps) to 2.1 min (36 atoms, 90 k-points, 11 steps) on 16 vCPUs (AMD EPYC), summing to 6.8 min.", "r²SCAN single point with band energies, 2 runs (36 atoms, 250 k-points, spin-polarised): 67 s (bands at 30 k-points) and 2.0 min (bands at 93 k-points) on 16 vCPUs (AMD EPYC).", "Together these used 4.4 vCPU-hours."]}}